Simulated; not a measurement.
{"formula": "Sc5PtAu2", "space_group": "Pbam", "property": "Bader charges", "method": {"name": "r²SCAN, with Bader's analysis of the density", "program": "our DFT code", "known_error": "In our tests on over 100 crystals, our DFT code's and VASP's mean charges of an element differed by 0.01 e in the median, and by about 0.3 e at most, in perchlorates, where our DFT code's match a calculation with all the electrons."}, "notes": ["A Bader charge is not an oxidation state: in a salt it's usually smaller, and in an alloy it also counts how the atoms share the space.", "Our own script averages the atoms' charges, and gives any maximum of the density on a bond between two like atoms of a non-metal or metalloid to those atoms.", "Electrons between the atoms, as in an electride, count as an atom's unless the density has a maximum there.", "The values leave out spin–orbit coupling."], "values": {"mean_charges_e": {"Sc": 1.52, "Pt": -2.87, "Au": -2.38}, "mean_basin_volumes_Å3": {"Sc": 12.0, "Pt": 35.9, "Au": 33.9}}, "structure": {"cell": {"a": 6.385, "b": 11.051, "c": 4.645}, "sites": [["Sc", "2a", 0, 0, 0], ["Sc", "4g", 0.1533, 0.2839, 0], ["Sc", "4h", 0.1711, 0.597, 0.5], ["Pt", "2c", 0, 0.5, 0], ["Au", "4h", 0.0823, 0.8477, 0.5]], "relaxed_in": "r²SCAN", "starting_structure": "a calculated one from the Alexandria database"}, "ground_state": {"method": "r²SCAN", "program": "our DFT code", "energy_above_hull_meV_per_atom": 32, "magnetic_order": "none"}, "run_times": {"this_property": ["Our DFT code, r²SCAN single point with Bader charges (16 atoms, 288 k-points): 21 s on 16 vCPUs (AMD EPYC)."]}}